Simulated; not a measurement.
{"formula": "CaSn2S3", "space_group": "P2_1/m", "property": "Mössbauer parameters", "of": {"nucleus": "119Sn"}, "method": {"name": "r²SCAN", "program": "dft", "known_error": "In our tests its isomer shifts missed 27 measured ones by 0.12 mm/s on average, and its splittings were typically a quarter off, and too large for tin(II)."}, "notes": ["The parameters are for atoms at rest. Velocities are for the γ ray of 23.87 keV. The splitting has the sign of eQVzz, for the excited level's tabulated quadrupole moment Q of −132 mb (Stone, IAEA, INDC(NDS)-0833, 2021). A site's number counts its element's sites in the structure's order.", "The isomer shift is against CaSnO₃ or SnO₂, from the density at the nucleus by a straight line that is fitted to the measured shifts of 27 sites. How well it ranks similar crystals hasn't been tested.", "Spin–orbit coupling is left out, which can move the gradients at and beside Sn. In our tests it moved some heavy elements' by next to nothing, and Bi's in Bi₂Se₃ by over half.", "Where the asymmetry is near 1, the signs and Vzz's axis say little.", "The remaining notes are on the crystal's structure and ground state.", "The gap in r²SCAN is typically 20 to 30% too narrow, by our tests."], "structure": {"cell": {"a": 5.942, "b": 12.293, "c": 12.379, "beta": 90.45}, "sites": [["Ca", "2e", 0.2327, 0.25, 0.4081], ["Ca", "4f", 0.2348, 0.5827, 0.0843], ["Sn", "2e", 0.2435, 0.25, 0.7466], ["Sn", "2e", 0.2535, 0.25, 0.0739], ["Sn", "4f", 0.2286, 0.5779, 0.4151], ["Sn", "4f", 0.2477, 0.5896, 0.7518], ["S", "2e", 0.7407, 0.25, 0.3969], ["S", "2e", 0.8141, 0.25, 0.762], ["S", "2e", 0.8115, 0.25, 0.0784], ["S", "4f", 0.1884, 0.0736, 0.2568], ["S", "4f", 0.2066, 0.0893, 0.5731], ["S", "4f", 0.2589, 0.0882, 0.9286]], "relaxed_in": "r²SCAN", "starting_structure": "a calculated one from the Open Quantum Materials Database"}, "values": {"sites": {"Sn1": {"isomer_shift_mm_per_s": 3.7, "quadrupole_splitting_mm_per_s": 1.59, "Vzz_1e21_V_per_m2": -19.2, "asymmetry": 0.08, "Vzz_axis": "along a (towards a neighbouring S)"}, "Sn2": {"isomer_shift_mm_per_s": 3.47, "quadrupole_splitting_mm_per_s": 0.74, "Vzz_1e21_V_per_m2": -8.92, "asymmetry": 0.04, "Vzz_axis": "at 41° to its shortest bond (to S)"}, "Sn3": {"isomer_shift_mm_per_s": 3.62, "quadrupole_splitting_mm_per_s": 1.24, "Vzz_1e21_V_per_m2": -14.4, "asymmetry": 0.5, "Vzz_axis": "at 19° to its shortest bond (to S)"}, "Sn4": {"isomer_shift_mm_per_s": 3.64, "quadrupole_splitting_mm_per_s": -1.35, "Vzz_1e21_V_per_m2": 14.6, "asymmetry": 0.86, "Vzz_axis": "towards a neighbouring S"}}, "mean_isomer_shift_mm_per_s": 3.62}, "ground_state": {"method": "r²SCAN", "program": "dft", "energy_above_hull_meV_per_atom": 66, "magnetic_order": "none"}, "notes_on_the_results": {"notes": ["By Löwdin's projections, Sn1's valence shell holds 1.86 s and 1.64 p electrons, of which the p orbital along the axis of Vzz holds 0.64 electrons, and the two across it 0.50 each on average; Sn3's valence shell holds 1.85 s and 1.69 p electrons, of which the p orbital along the axis of Vzz holds 0.65 electrons, and the two across it 0.52 each on average; Sn4's valence shell holds 1.85 s and 1.68 p electrons, of which the p orbital along the axis of Vzz holds 0.48 electrons, and the two across it 0.60 each on average. These counts move charge from anions to cations, so they compare only between sites with like neighbours, and to about 0.03 electron. In our tests an imbalance of under 0.2 electron followed the gradient poorly. In a few test crystals an s electron was worth about +3.6 mm/s of shift, and a p electron −0.4."]}, "run_times": {"this_property": ["r²SCAN single point with electric field gradients (36 atoms, 48 k-points): 37 s on 16 vCPUs (Intel Xeon).", "r²SCAN single point (36 atoms, 48 k-points): 31 s on 16 vCPUs (AMD EPYC).", "Together these used 18 vCPU-minutes."]}}